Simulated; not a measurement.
{"formula": "Sc4Rh5In", "space_group": "P4/mmm", "property": "Bader charges", "method": {"name": "r²SCAN, with Bader's analysis of the density", "program": "our DFT code", "known_error": "In our tests on over 100 crystals, our DFT code's and VASP's mean charges of an element differed by 0.01 e in the median, and by about 0.3 e at most, in perchlorates, where our DFT code's match a calculation with all the electrons."}, "notes": ["Sites are numbered by element in the order of the structure's list, and are given only where an element's atoms differ by 0.05 e or more.", "A Bader charge is not an oxidation state: in a salt it's usually smaller, and in an alloy it also counts how the atoms share the space.", "Our own script averages the atoms' charges, and gives any maximum of the density on a bond between two like atoms of a non-metal or metalloid to those atoms.", "Electrons between the atoms, as in an electride, count as an atom's unless the density has a maximum there."], "values": {"mean_charges_e": {"Sc": 1.58, "Rh": -1.37, "In": 0.56}, "charges_of_unlike_sites_e": {"Rh1": -1.55, "Rh2": -1.55, "Rh3": -1.11}, "mean_basin_volumes_Å3": {"Sc": 10.0, "Rh": 21.9, "In": 15.6}}, "structure": {"cell": {"a": 3.22, "c": 15.916}, "sites": [["Sc", "2g", 0, 0, 0.1007], ["Sc", "2g", 0, 0, 0.3017], ["Rh", "1c", 0.5, 0.5, 0], ["Rh", "2h", 0.5, 0.5, 0.1997], ["Rh", "2h", 0.5, 0.5, 0.3988], ["In", "1b", 0, 0, 0.5]], "relaxed_in": "r²SCAN", "starting_structure": "a calculated one from the Alexandria database"}, "ground_state": {"method": "r²SCAN", "program": "our DFT code", "energy_above_hull_meV_per_atom": 37, "magnetic_order": "none"}, "run_times": {"this_property": ["Our DFT code, r²SCAN single point with Bader charges (10 atoms, 512 k-points): 24 s on 4 vCPUs (AMD EPYC)."]}}